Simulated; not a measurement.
{"formula": "SrVTeO6", "space_group": "P312", "property": "electronic permittivity and Born charges", "method": {"name": "HSE06 perturbation theory, with the ions held, on the structure from r²SCAN, in its magnetic order and averaged over that order's domains", "program": "dft", "known_error": "In our tests of HSE06 on 15 magnetic insulators, beside four in which it gave no value or didn't finish, the electronic permittivity was typically 6% from the measured one, and no crystal's mean error was much over 10%, except in two compounds of Eu, whose values were 20 and 51% too high."}, "notes": ["The indices and the reflectance, at normal incidence, hold well below the gap and above the vibrations, and the polarisability is by Clausius and Mossotti's relation. A single permittivity is a mean over directions, and the single index and the reflectance follow from the mean electronic permittivity. The principal indices are listed lowest first, and the birefringence is their spread.", "Tensors have x along a and y in the plane of a and b, and a Born tensor is that of the atom at its site's listed position, with a row for each direction of the field.", "The structure's stability wasn't tested in HSE06.", "The values leave out spin–orbit coupling.", "The remaining notes are on the crystal's structure and ground state.", "r²SCAN can choose the wrong magnetic order, or give one to a crystal that really has none."], "caution": "Some of these results are doubtful; see the notes after them.", "structure": {"cell": {"a": 5.165, "c": 5.351}, "sites": [["Sr", "1a", 0, 0, 0], ["V", "1d", "1/3", "2/3", 0.5], ["Te", "1f", "2/3", "1/3", 0.5], ["O", "6l", 0.388, 0.0004, 0.7026]], "relaxed_in": "r²SCAN", "starting_structure": "a calculated one, made by putting other elements into a structure from the Materials Project or the Crystallography Open Database and relaxing it with the learned potential PET-OMat"}, "values": {"electronic_permittivity": 3.66, "refractive_index": 1.91, "principal_refractive_indices": [1.714, 2.006, 2.006], "birefringence": 0.293, "reflectance_below_the_gap": 0.098, "electronic_polarisability_Å3_per_formula_unit": 13.9, "electronic_permittivity_tensor": [[4.03, 0, 0], [0, 4.03, 0], [0, 0, 2.94]], "born_charges_e": [{"site": "Sr", "mean": 2.73, "tensor": [[2.47, 0, 0], [0, 2.47, 0], [0, 0, 3.25]]}, {"site": "V", "mean": 4.32, "tensor": [[5.13, 0, 0], [0, 5.13, 0], [0, 0, 2.69]]}, {"site": "Te", "mean": 4.85, "tensor": [[5.95, 0, 0], [0, 5.95, 0], [0, 0, 2.66]]}, {"site": "O", "mean": -1.98, "tensor": [[-1.58, 0.31, 0.44], [0.19, -2.93, -0.4], [0.47, -0.2, -1.43]]}]}, "ground_state": {"method": "r²SCAN", "program": "dft", "energy_above_hull_meV_per_atom": 22, "magnetic_order": "antiferromagnetic"}, "notes_on_the_results": {"notes": ["Where the gap without exact exchange is narrow or closed, as it is here, HSE06's electronic permittivity can be far off.", "The remaining notes are on the crystal's structure and ground state.", "Without a U, the gap in r²SCAN of a compound with moments on an open d shell can be several times too narrow."]}, "run_times": {"this_property": ["HSE06 single point (18 atoms, 36 k-points, spin-polarised): 47 s on 16 vCPUs (AMD EPYC).", "HSE06 DFPT permittivity and Born charges with their ground state (18 atoms, 36 k-points, further k-points of its own for the field's response, spin-polarised): 2.8 min on 32 vCPUs (AMD EPYC).", "Together these used 1.7 vCPU-hours."]}}